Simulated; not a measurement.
{"formula": "AuAlO2", "space_group": "P6_3/mmc", "property": "orbital make-up of the electronic states", "method": {"name": "r²SCAN, with Löwdin's projections of the states", "program": "our DFT code", "known_error": "In our tests on 61 crystals, our DFT code and VASP agreed within 0.05 eV on a centre and 1 point on a share nine times in ten, but another choice of orbitals often changes a share by 10 to 60% of itself, and typically moves a centre by 0.1 eV, or by 0.3 for an early metal's d and 0.7 for a metal's p."}, "notes": ["Our DFT code projects the states on free atoms' orbitals, made orthogonal by Löwdin's method, and our own script averages over energy, so counts and shares are approximate.", "A shell's centre is the mean energy of the middle 80% of its filled states, over all its element's atoms, and its marks are the means around their 10% and 90% points. Its count includes its share of the bonds, so a formally empty shell has one too.", "What a shell has below the lowest energy that is counted, as in the 2s bands of N, O and F, is left out, so its count can be short.", "Energies are from the valence-band top, and states are counted down to −12 eV. A shell may have gaps between its marks, so its centre is a mean and needn't be a level. Weight in a distant band can pull a mark far out, and the centre too.", "The shares of the highest filled and the lowest empty state are means over any states that are degenerate with them. Those within 0.3 eV can differ, since a flatter band nearby can outweigh that state.", "These states are calculated without spin–orbit coupling, which would split Au 5d."], "caution": "Some of these results are doubtful; see the notes after them.", "structure": {"cell": {"a": 2.9, "c": 12.225}, "sites": [["Au", "2c", "1/3", "2/3", 0.25], ["Al", "2a", 0, 0, 0], ["O", "4f", "1/3", "2/3", 0.0771]], "relaxed_in": "r²SCAN", "starting_structure": "a calculated one from the Materials Project"}, "values": {"filled_shells": {"Au 5d": {"electrons_per_atom": 9.6, "centre_eV": -3.66, "lower_mark_eV": -6.1, "upper_mark_eV": -1.5}, "Al 3p": {"electrons_per_atom": 0.7, "centre_eV": -6.2, "lower_mark_eV": -7.9, "upper_mark_eV": -3.6}, "O 2p": {"electrons_per_atom": 5.1, "centre_eV": -5.32, "lower_mark_eV": -8.0, "upper_mark_eV": -2.9}}, "shares_within_0.3_eV_of_the_valence_band_top_percent": {"Au 5d": 65, "O 2p": 25, "the rest": 10}, "shares_within_0.3_eV_of_the_conduction_band_bottom_percent": {"Au 5d": 31, "O 2p": 19, "Al 3p": 1, "the rest": 49}, "shares_of_the_highest_filled_state_percent": {"Au 5d": 65, "O 2p": 26, "the rest": 9}, "shares_of_the_lowest_empty_state_percent": {"Au 5d": 33, "O 2p": 15, "the rest": 53}}, "ground_state": {"method": "r²SCAN", "program": "our DFT code", "energy_above_hull_meV_per_atom": 15, "magnetic_order": "none"}, "notes_on_the_results": {"notes": ["The rest of the states lies in shells that aren't named, such as most elements' outer s, or in no orbital, as between the atoms. At the conduction-band bottom it is so large that the named shells are a poor description. Most metals' empty p shells aren't projected on, so their neighbours' counts and shares take in part of that weight.", "The remaining notes are on the crystal's structure and ground state.", "In our tests on compounds of Rh, Ir, Pd, Pt or Au with oxygen or a halogen, so narrow a gap in r²SCAN was typically 45 to 65% narrower than HSE06's, which may itself be too wide."]}, "run_times": {"this_property": ["Our DFT code, r²SCAN single point with density of states (8 atoms, 300 k-points, 2,420-point k-mesh for the density of states): 11 s on 4 vCPUs (AMD EPYC)."]}}